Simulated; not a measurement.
{"formula": "MnTiO3", "space_group": "Cmcm", "property": "refractive index and optical absorption", "method": {"name": "r²SCAN+U by independent particles, moved to HSE06's gap, without excitons, local fields, phonons or spin–orbit coupling", "program": "dft", "known_error": "We have no test on magnets, and in our tests on 54 other crystals with direct gaps over 1.2 eV, it missed the refractive index measured below the gap by 3% on average."}, "notes": ["In a magnet one shift for all transitions is crude, and those within an ion's own shell, which colour many such crystals, are missing.", "The onsets share the error of HSE06's gap. In our tests on 44 magnetic insulators of 3d metals, HSE06 missed the measured gap, mostly an edge of absorption, by 0.7 eV on average, and was usually too wide.", "The remaining notes are on the crystal's structure and ground state.", "In our tests on oxides of divalent Mn or Ni, the gap in r²SCAN with a U was mostly too narrow, by up to 1.8 eV.", "r²SCAN+U can choose the wrong magnetic order, or give one to a crystal that really has none."], "caution": "The crystal's structure or ground state is in some doubt; see the notes after the results.", "values": {"refractive_index_at_long_wavelengths": 1.88, "electronic_permittivity": 3.52, "refractive_index_at_589_nm": 1.93, "refractive_index_at_589_nm_by_polarisation": {"along a": 1.86, "along b": 2.03, "along c": 1.88}, "birefringence_at_long_wavelengths": 0.16, "birefringence_at_589_nm": 0.171, "abbe_number": 25, "onset_of_direct_absorption_at_1_per_μm_eV": 4.11, "onset_above_band_gap_eV": 0.97, "onset_of_direct_absorption_at_10_per_μm_eV": 4.7, "direct_absorption_at_589_nm_per_μm": 0, "efficiency_of_an_ideal_solar_cell_0.5_μm_thick_by_direct_absorption_percent": 0.2}, "measured": ["Measured on MnTiO3 (pyrophanite): refractive index 2.48 (at 589 nm, anisotropic crystal).", "Measured on MnTiO3 (pyrophanite, R-3): refractive index 2.48 (at 589 nm, in the basal plane).", "Measured on MnTiO3 (pyrophanite, R-3): refractive index 2.21 (single crystal, at 589 nm, along c, natural mineral).", "Measured on MnTiO3 (pyrophanite, R-3): refractive index 2.481 (single crystal, at 589 nm, in the basal plane, relative to air).", "Measured on MnTiO3 (pyrophanite, R-3): size of the birefringence 0.27 (at 589 nm)."], "structure": {"cell": {"a": 5.413, "b": 10.552, "c": 5.358}, "sites": [["Mn", "4c", 0, 0.087, 0.25], ["Ti", "4c", 0, 0.4352, 0.25], ["O", "4c", 0, 0.2733, 0.25], ["O", "8e", 0.2652, 0, 0]], "relaxed_in": "r²SCAN+U (U = 1.7 eV on Mn and 1.4 eV on Ti)", "starting_structure": "a calculated one from the Open Quantum Materials Database"}, "ground_state": {"method": "r²SCAN+U", "program": "dft", "energy_above_hull_meV_per_atom": 86, "magnetic_order": "antiferromagnetic"}, "notes_on_the_results": {"notes": ["Every transition is moved up by 0.93 eV, which makes the least direct gap 3.14 eV, as in HSE06. That is also its band gap.", "The transition across r²SCAN+U's least direct gap is forbidden or nearly so: its Kane energy 2|p|²/m is under 0.01 eV. The first transition at that point whose mean Kane energy is 1 eV or more lies 2.79 eV higher.", "Direct absorption that is under 1 per μm, but can still matter in a thick piece, begins at the least direct gap of 3.14 eV.", "Some polarisation reaches 1 per μm at 4.10 eV, and at 4.27 eV all of them do, a spread of 0.17 eV. By axis, it is first reached at 4.18 eV along a, 4.10 eV along b and 4.27 eV along c. In between, the strongest absorption falls back to 1.9 per μm, at 4.24 eV.", "Up to 10 eV, the mean ε₂, smoothed by 0.1 eV, has peaks of 1.2 at 4.8 eV, 5.4 at 6.1 eV, 4.6 at 7.4 eV and 5.1 at 9.3 eV.", "Sunlight (AM1.5G) offers 1.2 mA/cm² above the band gap of 3.14 eV, of which a film 500 nm thick on a mirror, with no reflection at its front, absorbs 0.1. With only the radiative loss of a perfect absorber with that gap, a film's efficiency would be 0.2%.", "The remaining notes are on the crystal's structure and ground state.", "The crystal lies 86 meV per atom above another structure of this formula, a measured one (COD 9007384) in space group R-3.", "In rougher runs, whose k-points may differ, another magnetic order lies only 1.2 meV per Mn above the one that is given, and has a gap in r²SCAN+U that is about 0.4 eV wider."]}, "run_times": {"this_property": ["HSE06 single point with band energies (20 atoms, 24 k-points, bands at 2 k-points, spin-polarised): 31 s on 16 vCPUs (AMD EPYC).", "r²SCAN+U single point with independent-particle optics (20 atoms, 128 k-points, 194 bands, k·p interpolation between the k-points, spin-polarised): 84 s on 16 vCPUs (AMD EPYC).", "r²SCAN+U single point with independent-particle optics (20 atoms, 128 k-points, 1 k-point for the optics, 70 empty bands, spin-polarised): 24 s on 16 vCPUs (AMD EPYC).", "Together these used 37 vCPU-minutes."]}}